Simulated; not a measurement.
{"formula": "HfMn3Rh4", "space_group": "Im-3m", "property": "electric field gradients and quadrupole couplings", "method": {"name": "r²SCAN", "program": "dft", "known_error": "In our tests on 74 crystals, none a known magnet or with a U, 83 quadrupole couplings lay typically 10% from the measured ones, but small ones can be far off, and in four salts with nearly degenerate d orbitals Fe's Mössbauer splittings were mostly 1.6 to 3 times too large."}, "notes": ["The gradients are for atoms at rest. Vzz is the tensor's principal value of largest size. A coupling is the size of eQVzz/h, for the isotope's tabulated quadrupole moment Q (Stone, IAEA, INDC(NDS)-0833, 2021).", "Spin–orbit coupling is left out, which can move the gradients at and beside Hf. In our tests it moved some heavy elements' by next to nothing, and Bi's in Bi₂Se₃ by over half.", "The gradients are those of the magnetic state, whose order, uneven filling of the orbitals or slight distortion can give a site a gradient or an asymmetry that the structure's symmetry forbids. Where it makes a site's atoms differ, the largest is given. An NQR line leaves out the hyperfine field of that order, which would split it.", "The remaining notes are on the crystal's structure and ground state.", "r²SCAN can give a metal moments that are too large, or that the real one lacks, and can choose the wrong order.", "r²SCAN's large moments on Mn made several metals' volumes over 5% too large in our tests."], "caution": "Some of these results are doubtful; see the notes after them.", "structure": {"cell": {"a": 6.187}, "sites": [["Hf", "2a", 0, 0, 0], ["Mn", "6b", 0, 0.5, 0.5], ["Rh", "8c", 0.25, 0.25, 0.25]], "relaxed_in": "r²SCAN", "starting_structure": "a calculated one from the Alexandria database"}, "values": {"sites": {"Hf": {"Vzz_1e21_V_per_m2": 0.0}, "Mn": {"Vzz_1e21_V_per_m2": 0.35, "asymmetry": 0.0, "Vzz_axis": "along ⟨100⟩", "isotope": "55Mn", "quadrupole_coupling_size_MHz": 2.79, "highest_NQR_line_MHz": 0.837}, "Rh": {"Vzz_1e21_V_per_m2": 6.77, "asymmetry": 0.0}}}, "ground_state": {"method": "r²SCAN", "program": "dft", "energy_above_hull_meV_per_atom": 9, "magnetic_order": "ferromagnetic"}, "notes_on_the_results": {"notes": ["At Mn, a coarser mesh of k-points changes the gradient by 10%.", "Among the atoms of Mn, Vzz lies along 3 different directions.", "By Löwdin's projections, Mn's d orbitals hold 5.48 electrons, and dxy + dx²−y² − (dxz + dyz)/2 − dz² is +0.01, with z along the axis of Vzz. These counts move charge from anions to cations, so they compare only between sites with like neighbours, and to about 0.03 electron. A positive imbalance makes Vzz more positive, but uneven p orbitals, which aren't counted, often outweigh it.", "At Rh, a coarser mesh of k-points may change the gradient by up to a quarter, or by 0.04 × 10²¹ V/m² where it is small.", "The remaining notes are on the crystal's structure and ground state.", "The crystal lies 9 meV per atom above another structure of this formula, one from our own calculations in space group Cmmm."]}, "run_times": {"this_property": ["r²SCAN single point with electric field gradients (8 atoms, 15×15×15 k-mesh, spin-polarised): 28 s on 16 vCPUs (AMD EPYC).", "r²SCAN single point with electric field gradients (8 atoms, 12×12×12 k-mesh, spin-polarised): 60 s on 4 vCPUs (AMD EPYC).", "r²SCAN single point (8 atoms, 9×9×9 k-mesh, spin-polarised): 40 s on 4 vCPUs (AMD EPYC).", "Together these used 14 vCPU-minutes."]}}